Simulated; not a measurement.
{"material": "amorphous SiO₂/largely crystalline HfO₂ with an oxide layer of 50% Al and 50% La", "family": "dipole layers between amorphous silica and largely crystalline hafnia", "design": {"dopant": "Al", "codopant": "La", "share": 50}, "added_cations_1e14_per_cm2": {"Al": 3.63, "La": 3.63}, "method": "Learned potentials made this structure. NEP89 quenched the two films, and PET-MAD relaxed them, and then, with every mass set to 25 u, melted the middle of the stack at 5000 K, held it at 3200 K for 4.5 ps, cooled it to 1400 K in 9 ps and then to 100 K, and relaxed it. r²SCAN at 500 eV (PAW, Γ point, dipole correction) then relaxed it for up to 12 steps, towards 0.12 eV/Å. Atoms tagged 0 stayed where the potentials put them, and those tagged 2 moved as one body. The undoped stacks' and crystalline oxides' values were calculated beforehand in the DFT code, with the same PAW files. A threshold shift is the vacuum step of a blank, which is the same stack with a layer of HfO₂, less this stack's.", "check_against_measurements": "This method missed its check: for six elements, differences between mean shifts were 0.32 V off, where 0.25 was allowed and predicting no change gives 0.44. That supports a large change's direction, and not its size. The other quantities are unchecked. Measured with Al alone, in other stacks: +40 mV for each 10¹⁴/cm² (Suarez-Segovia et al., IEEE Electron Device Letters), and +0.12 V for 0.56 nm of its oxide (Zheng et al., IEEE Transactions on Electron Devices, 2022).", "limits": "There is no silicon channel, gate metal or fixed charge, and the layer was put at the interface by hand. The potentials have no explicit long-range electrostatics. PET-MAD's energies favour large dipoles more than r²SCAN's do, so it probably exaggerates differences between layers. The slab's free faces can set its gap. The melt's height is fixed by an assumed volume for each oxide, which the added thickness mostly repeats.", "note": "This is one small glass. Its step scatters from glass to glass by 0.6 to 1.2 V, depending on the layer, so only the mean of many is a prediction. A state's shares are as the DFT code divides it among the atoms, and another division would give other shares.", "zero_of_the_shifts": "The blank only adds HfO₂ to HfO₂, which should shift nothing, yet its vacuum step lies 0.26 ± 0.05 V from that of the stack with no layer, for an unknown cause. So the zero of these shifts is unsure by about that much, and those from the blank were mostly more negative than the measured ones.", "threshold_shift_of_all_cells_V": {"mean": -0.405, "standard_error": 0.08, "cells": 128, "mean_from_the_stack_with_no_layer": -0.14}, "r2SCAN": {"vacuum_step_hafnia_less_silica_eV": -0.049, "slab_gap_eV": 3.992, "highest_filled_state_shares": {"O": 0.79, "Si": 0.0, "Hf": 0.01, "Al": 0.0, "La": 0.19}, "lowest_empty_state_shares": {"O": 0.64, "Si": 0.34, "Hf": 0.0, "Al": 0.0, "La": 0.01}, "threshold_shift_V": -1.006, "largest_force_left_eV_per_angstrom": 0.086, "dopants": {"Al": {"effective_coordination_number": 4.16, "oxygen_bond_angstrom": 1.793, "share_of_its_oxygens_on_Si": 0.2, "share_of_its_oxygens_on_Hf": 0.8}, "La": {"effective_coordination_number": 5.05, "oxygen_bond_angstrom": 2.406, "share_of_its_oxygens_on_Si": 0.5, "share_of_its_oxygens_on_Hf": 0.6}}, "Si_O_Si_bridges": 40, "oxygens_on_one_Si": 15, "O_O_bonds": 0}, "structure_from_the_learned_potentials": {"cell_angstrom": [10.5, 10.5, 29.0], "elements": "O Si O O O Si Si Si Si O O Si O O Si O O Si O O O Si O O O O O Si Si Si O O O O O Si O Si O Si O O O Si Si O O O Si Si O O Si O Si O O O O O O Si O O Si O O O O O O Si Hf O O Hf O Hf O Hf O O Hf O Hf O O O O O Hf Hf Hf O O Hf O O O Hf O Hf O Hf O O O O Hf Hf Hf Hf O Hf O O O Hf O O O O O Hf O Hf O O O O Hf O O O O Hf O O O O O Hf O O Al O Al O La O O O O Al O Al O O O O La O La La", "tags": "00010110100001111010110111100011010001011100000110011110100001100101011122221121112222111111222122112222111122111222211221212211111221112122221111111111111111111111", "positions_angstrom": [[9.705, 2.914, 5.303], [5.353, 4.503, 6.714], [2.316, 9.972, 5.828], [6.33, 3.529, 10.642], [0.91, 6.389, 7.644], [2.113, 7.301, 11.549], [9.616, 9.766, 13.53], [0.956, 6.766, 6.044], [4.553, 8.81, 13.043], [6.154, 0.969, 7.91], [7.594, 1.298, 5.741], [10.492, 2.656, 8.454], [0.578, 3.699, 7.358], [7.49, 8.75, 10.027], [5.793, 2.024, 11.15], [1.765, 7.411, 9.981], [9.177, 6.907, 10.418], [9.18, 1.547, 6.08], [5.898, 8.755, 12.091], [6.654, 5.392, 6.335], [0.583, 4.41, 11.629], [3.366, 0.048, 16.988], [1.204, 1.643, 8.831], [1.672, 7.655, 15.722], [3.176, 8.283, 12.251], [5.538, 2.221, 12.723], [8.89, 3.311, 12.537], [7.882, 5.614, 7.34], [3.874, 9.891, 6.364], [2.011, 6.292, 8.829], [0.826, 2.355, 14.261], [6.569, 6.154, 10.113], [5.508, 2.968, 6.197], [7.348, 5.92, 15.366], [10.183, 0.298, 5.73], [0.75, 9.684, 6.293], [4.953, 0.424, 5.662], [7.773, 7.221, 9.64], [9.308, 1.839, 7.678], [2.139, 4.423, 11.135], [1.954, 10.195, 10.482], [2.844, 3.094, 11.588], [0.666, 5.363, 5.221], [6.073, 1.426, 6.344], [3.725, 6.947, 6.527], [9.153, 5.271, 6.496], [5.13, 4.514, 8.335], [2.136, 4.832, 9.522], [10.068, 3.153, 11.408], [10.303, 4.247, 6.037], [4.221, 5.457, 6.069], [9.802, 3.208, 9.793], [1.429, 0.089, 9.099], [5.172, 9.718, 9.757], [6.341, 4.65, 9.458], [3.804, 10.355, 7.929], [9.355, 9.013, 12.108], [2.442, 7.147, 5.591], [4.506, 8.368, 6.29], [0.769, 9.697, 7.927], [0.193, 8.203, 5.828], [6.381, 9.619, 10.811], [6.794, 0.698, 11.05], [7.91, 7.113, 7.991], [4.909, 0.551, 8.878], [4.339, 10.399, 13.27], [7.689, 4.542, 8.561], [4.637, 1.712, 9.979], [3.37, 6.848, 8.123], [9.231, 8.648, 14.684], [8.751, 6.516, 12.974], [9.595, 7.394, 11.926], [0.865, 6.618, 23.34], [0.857, 2.616, 21.772], [0.865, 5.142, 21.956], [4.363, 1.364, 23.352], [0.134, 1.703, 11.811], [4.223, 2.03, 19.607], [2.615, 5.468, 23.772], [3.009, 4.61, 17.85], [6.655, 10.321, 15.513], [9.871, 9.129, 19.978], [6.112, 4.028, 22.246], [6.115, 0.216, 23.779], [0.861, 1.361, 23.352], [7.861, 10.395, 21.958], [1.683, 0.146, 17.027], [2.587, 3.88, 20.051], [2.15, 9.154, 20.11], [4.763, 5.049, 13.726], [0.644, 3.584, 15.812], [0.766, 2.926, 19.681], [7.863, 6.617, 23.343], [4.36, 7.865, 21.765], [0.863, 10.396, 21.951], [9.125, 6.558, 15.003], [2.612, 2.658, 23.726], [7.858, 2.618, 21.767], [4.722, 7.905, 14.344], [0.352, 9.112, 16.035], [6.116, 7.908, 23.72], [7.862, 1.366, 23.35], [4.364, 10.393, 21.964], [2.613, 4.026, 22.25], [6.114, 1.367, 19.955], [1.015, 3.704, 17.837], [9.137, 2.893, 15.441], [4.126, 0.603, 18.265], [6.113, 9.279, 22.248], [9.612, 9.282, 22.237], [8.724, 8.202, 18.45], [5.504, 1.125, 14.619], [9.483, 7.44, 16.779], [4.364, 6.612, 23.347], [2.607, 7.91, 23.717], [9.605, 2.662, 23.728], [7.859, 7.867, 21.758], [0.977, 7.433, 19.79], [0.142, 5.277, 15.028], [9.614, 5.473, 23.77], [4.362, 5.141, 21.957], [9.422, 10.01, 17.255], [9.613, 7.913, 23.708], [0.835, 10.385, 19.05], [4.36, 2.614, 21.767], [2.612, 9.279, 22.243], [3.86, 0.888, 15.683], [2.586, 4.132, 15.902], [6.582, 4.001, 20.104], [9.894, 1.397, 19.391], [8.001, 5.278, 19.428], [9.614, 0.218, 23.768], [6.113, 5.466, 23.771], [9.478, 3.888, 20.17], [2.27, 6.392, 18.686], [7.761, 2.293, 19.56], [2.608, 0.216, 23.771], [2.083, 1.366, 19.613], [7.862, 5.145, 21.955], [0.865, 7.867, 21.754], [6.11, 2.659, 23.721], [9.611, 4.03, 22.251], [4.461, 3.395, 18.227], [0.994, 8.475, 18.016], [9.586, 2.167, 13.787], [9.662, 6.565, 19.511], [7.711, 2.981, 16.493], [8.08, 3.977, 17.924], [6.713, 4.506, 13.438], [7.05, 9.196, 17.931], [3.867, 6.283, 16.822], [7.567, 1.586, 17.579], [6.428, 2.81, 15.285], [7.682, 10.484, 16.95], [8.79, 0.62, 13.707], [2.595, 7.568, 17.267], [0.658, 10.003, 14.076], [0.689, 7.286, 12.319], [3.717, 8.938, 17.016], [7.208, 6.777, 18.47], [2.188, 1.1, 12.635], [2.745, 5.806, 11.824], [2.984, 5.96, 14.431], [5.831, 7.648, 16.47]]}, "structure_after_r2SCAN": {"cell_angstrom": [10.5, 10.5, 29.0], "elements": "O Si O O O Si Si Si Si O O Si O O Si O O Si O O O Si O O O O O Si Si Si O O O O O Si O Si O Si O O O Si Si O O O Si Si O O Si O Si O O O O O O Si O O Si O O O O O O Si Hf O O Hf O Hf O Hf O O Hf O Hf O O O O O Hf Hf Hf O O Hf O O O Hf O Hf O Hf O O O O Hf Hf Hf Hf O Hf O O O Hf O O O O O Hf O Hf O O O O Hf O O O O Hf O O O O O Hf O O Al O Al O La O O O O Al O Al O O O O La O La La", "tags": "00010110100001111010110111100011010001011100000110011110100001100101011122221121112222111111222122112222111122111222211221212211111221112122221111111111111111111111", "positions_angstrom": [[9.705, 2.914, 5.303], [5.353, 4.503, 6.714], [2.316, 9.972, 5.828], [6.327, 3.555, 10.615], [0.91, 6.389, 7.644], [2.072, 7.41, 11.506], [9.505, 9.942, 13.455], [0.956, 6.766, 6.044], [4.535, 8.915, 12.994], [6.154, 0.969, 7.91], [7.594, 1.298, 5.741], [10.492, 2.656, 8.454], [0.578, 3.699, 7.358], [7.449, 8.796, 9.97], [5.782, 2.062, 11.118], [1.744, 7.448, 9.933], [9.175, 7.005, 10.392], [9.18, 1.547, 6.08], [5.912, 8.796, 12.092], [6.654, 5.392, 6.335], [0.532, 4.467, 11.604], [3.242, 0.298, 16.884], [1.204, 1.643, 8.831], [1.586, 7.887, 15.67], [3.181, 8.347, 12.202], [5.536, 2.306, 12.681], [8.823, 3.402, 12.472], [7.882, 5.614, 7.34], [3.874, 9.891, 6.364], [2.011, 6.292, 8.829], [0.709, 2.517, 14.25], [6.57, 6.181, 10.098], [5.508, 2.968, 6.197], [7.271, 6.076, 15.317], [10.183, 0.298, 5.73], [0.75, 9.684, 6.293], [4.953, 0.424, 5.662], [7.762, 7.264, 9.625], [9.308, 1.839, 7.678], [2.096, 4.49, 11.157], [1.878, 10.193, 10.521], [2.827, 3.185, 11.64], [0.666, 5.363, 5.221], [6.073, 1.426, 6.344], [3.725, 6.947, 6.527], [9.153, 5.271, 6.496], [5.13, 4.514, 8.335], [2.138, 4.846, 9.531], [10.025, 3.205, 11.38], [10.303, 4.247, 6.037], [4.221, 5.457, 6.069], [9.789, 3.254, 9.757], [1.376, 0.086, 9.131], [5.137, 9.737, 9.784], [6.341, 4.675, 9.449], [3.804, 10.355, 7.929], [9.257, 9.172, 12.037], [2.442, 7.147, 5.591], [4.506, 8.368, 6.29], [0.769, 9.697, 7.927], [0.193, 8.203, 5.828], [6.376, 9.657, 10.807], [6.784, 0.74, 11.021], [7.91, 7.113, 7.991], [4.909, 0.551, 8.878], [4.33, 10.506, 13.173], [7.689, 4.542, 8.561], [4.628, 1.737, 9.954], [3.37, 6.848, 8.123], [9.129, 8.818, 14.6], [8.698, 6.674, 12.926], [9.551, 7.553, 11.891], [0.741, 6.927, 23.251], [0.733, 2.925, 21.682], [0.741, 5.45, 21.867], [4.239, 1.673, 23.263], [0.096, 1.761, 11.769], [4.097, 2.316, 19.515], [2.491, 5.776, 23.683], [2.882, 4.878, 17.808], [6.547, 10.492, 15.471], [9.757, 9.412, 19.897], [5.989, 4.336, 22.157], [5.991, 0.525, 23.689], [0.738, 1.67, 23.262], [7.737, 10.704, 21.868], [1.567, 0.387, 16.939], [2.458, 4.168, 19.953], [2.026, 9.445, 20.016], [4.684, 5.214, 13.558], [0.558, 3.814, 15.752], [0.634, 3.199, 19.601], [7.74, 6.926, 23.253], [4.236, 8.174, 21.675], [0.739, 10.705, 21.861], [9.034, 6.738, 14.956], [2.488, 2.967, 23.637], [7.734, 2.926, 21.677], [4.666, 8.061, 14.332], [0.236, 9.311, 15.962], [5.992, 8.216, 23.63], [7.739, 1.675, 23.261], [4.24, 10.701, 21.874], [2.489, 4.335, 22.161], [5.983, 1.658, 19.862], [0.876, 3.988, 17.762], [9.013, 3.148, 15.392], [4.009, 0.944, 18.111], [5.989, 9.588, 22.158], [9.488, 9.591, 22.147], [8.632, 8.455, 18.386], [5.426, 1.291, 14.56], [9.379, 7.665, 16.71], [4.24, 6.921, 23.258], [2.483, 8.219, 23.628], [9.482, 2.971, 23.639], [7.735, 8.176, 21.668], [0.856, 7.707, 19.725], [0.082, 5.495, 14.94], [9.49, 5.781, 23.681], [4.239, 5.45, 21.868], [9.318, 10.25, 17.17], [9.49, 8.222, 23.618], [0.72, 10.663, 18.963], [4.236, 2.922, 21.678], [2.488, 9.587, 22.153], [3.701, 1.065, 15.511], [2.489, 4.36, 15.85], [6.432, 4.299, 20.046], [9.769, 1.678, 19.316], [7.868, 5.547, 19.383], [9.491, 0.527, 23.679], [5.99, 5.775, 23.681], [9.357, 4.178, 20.082], [2.163, 6.674, 18.638], [7.638, 2.569, 19.483], [2.485, 0.524, 23.682], [1.963, 1.652, 19.512], [7.739, 5.454, 21.866], [0.742, 8.176, 21.664], [5.986, 2.967, 23.632], [9.488, 4.338, 22.162], [4.358, 3.696, 18.158], [0.861, 8.724, 17.947], [9.474, 2.338, 13.8], [9.538, 6.843, 19.457], [7.584, 3.224, 16.446], [7.903, 4.217, 17.887], [6.643, 4.663, 13.384], [6.956, 9.456, 17.901], [3.763, 6.534, 16.783], [7.472, 1.819, 17.51], [6.317, 2.983, 15.23], [7.583, 10.72, 16.892], [8.68, 0.792, 13.68], [2.489, 7.828, 17.22], [0.548, 10.176, 13.989], [0.647, 7.489, 12.266], [3.611, 9.195, 16.973], [7.109, 7.03, 18.381], [2.121, 1.205, 12.704], [2.638, 5.901, 11.825], [2.95, 6.174, 14.406], [5.746, 7.879, 16.476]]}, "run_times": ["melt and quench of 2 cells with the learned potential PET-MAD, 64 runs (164 atoms): 2,289 to 4,539 s each on 4 vCPUs (AMD EPYC, Intel Xeon).", "r²SCAN relaxation, 128 runs (164 atoms): 127 to 995 s each on 16 vCPUs (AMD EPYC, Intel Xeon).", "HSE06 single point, 4 runs (164 atoms): 463 to 758 s each on 16 vCPUs (AMD EPYC)."]}